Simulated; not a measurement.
{"formula": "Ba2MgP2", "space_group": "Cmc2_1", "property": "Seebeck coefficient against doping and temperature", "of": {"carriers": "holes"}, "method": {"name": "Boltzmann equation at a constant relaxation time, on r²SCAN's bands with spin–orbit coupling and without rVV10", "program": "The DFT code and BoltzTraP2 26.3.1", "known_error": "In our only tests with gaps over 1 eV in r²SCAN, on three oxides and TiCoSb, whose gaps reach 2.2 eV, it fell short of all 14 measured coefficients, typically by a third. Our checks add no k-points between the lines that a note describes, so a value can occasionally be off by several times what they show, above all where many bands cross near an edge, as in a supercell."}, "notes": ["Each mass is that of one parabolic band with as many holes and the same conductivity or Seebeck coefficient.", "The values without an axis are for grains of all orientations side by side.", "While one sign of carrier conducts, the coefficient depends on how the relaxation time changes with energy, and not on its length. The second set of values has scattering in proportion to the density of states, which in doped crystals missed measurements by more, nearly always falling short, and sometimes had the wrong sign.", "Doping only moves the Fermi level in the static crystal's bands, which is crude at 10²¹ per cm³. Phonon drag and polarons are left out, and whether the crystal can be so doped or so heated isn't calculated.", "The remaining notes are on the crystal's structure and ground state.", "The gap in r²SCAN+rVV10 is typically 20 to 30% too narrow, by our tests."], "caution": "Some of these results are doubtful; see the notes after them.", "structure": {"cell": {"a": 4.468, "b": 16.898, "c": 8.002}, "sites": [["Ba", "4a", 0, 0.0445, 0], ["Ba", "4a", 0, 0.2033, 0.3273], ["Mg", "4a", 0, 0.4074, 0.1397], ["P", "4a", 0, 0.1674, 0.7097], ["P", "4a", 0, 0.4458, 0.8061]], "relaxed_in": "r²SCAN+rVV10", "starting_structure": "a calculated one, made by putting other elements into a structure from the Materials Project or the Crystallography Open Database and relaxing it with the learned potential PET-OMat"}, "values": {"net_doping_per_cm3": [1e+18, 1e+19, 1e+20, 1e+21], "seebeck_coefficient_microvolt_per_K": {"300 K": [470, 277, 121, 59], "600 K": [600, 404, 224, 101], "900 K": [673, 484, 294, 136]}, "seebeck_coefficient_with_scattering_by_density_of_states_microvolt_per_K": {"300 K": [401, 208, 51, 14], "600 K": [504, 307, 125, 22], "900 K": [554, 378, 188, 44]}, "seebeck_coefficient_by_axis_microvolt_per_K": {"a": {"300 K": [464, 272, 116, 57], "600 K": [593, 397, 218, 102], "900 K": [668, 480, 290, 135]}, "b": {"300 K": [466, 273, 109, 70], "600 K": [585, 389, 209, 112], "900 K": [667, 478, 289, 146]}, "c": {"300 K": [490, 298, 146, 56], "600 K": [628, 431, 248, 94], "900 K": [688, 498, 304, 130]}}, "conductivity_over_relaxation_time_1e18_per_ohm_m_s": {"300 K": [0.034, 0.33, 2.7, 17], "600 K": [0.025, 0.24, 2.2, 16], "900 K": [0.019, 0.18, 1.8, 13]}, "conductivity_over_relaxation_time_by_axis_1e18_per_ohm_m_s": {"a": {"300 K": [0.063, 0.61, 4.8, 28], "600 K": [0.043, 0.43, 3.8, 26], "900 K": [0.032, 0.32, 3.0, 23]}, "b": {"300 K": [0.02, 0.2, 1.6, 7.0], "600 K": [0.013, 0.13, 1.2, 7.2], "900 K": [0.0096, 0.095, 0.89, 6.6]}, "c": {"300 K": [0.019, 0.19, 1.8, 16], "600 K": [0.017, 0.17, 1.6, 14], "900 K": [0.014, 0.14, 1.4, 11]}}, "undoped_seebeck_coefficient_microvolt_per_K": {"600 K": -426, "900 K": -361}, "undoped_seebeck_coefficient_with_scattering_by_density_of_states_microvolt_per_K": {"600 K": -778, "900 K": -590}, "undoped_seebeck_coefficient_by_axis_microvolt_per_K": {"a": {"600 K": -450, "900 K": -378}, "b": {"600 K": -400, "900 K": -334}, "c": {"600 K": -384, "900 K": -337}}, "undoped_conductivity_over_relaxation_time_1e18_per_ohm_m_s": {"600 K": 2.7e-05, "900 K": 0.0028}, "undoped_conductivity_over_relaxation_time_by_axis_1e18_per_ohm_m_s": {"a": {"600 K": 5e-05, "900 K": 0.0051}, "b": {"600 K": 1.4e-05, "900 K": 0.0014}, "c": {"600 K": 1.8e-05, "900 K": 0.002}}, "undoped_carriers_of_each_sign_per_cm3": {"600 K": 350000000000000.0, "900 K": 4.2e+16}, "fermi_level_below_the_valence_band_top_eV": {"300 K": [-0.08, -0.01, 0.07, 0.24], "600 K": [-0.23, -0.11, 0.03, 0.22], "900 K": [-0.41, -0.23, -0.05, 0.18]}, "conductivity_mass_in_electron_masses": {"300 K": [0.83, 0.85, 1.0, 1.7], "600 K": [1.1, 1.2, 1.3, 1.8], "900 K": [1.5, 1.5, 1.6, 2.1]}, "seebeck_mass_in_electron_masses": {"300 K": [0.83, 0.84, 0.98, 2.0], "600 K": [1.1, 1.2, 1.3, 1.8], "900 K": [1.4, 1.4, 1.5, 1.8]}, "highest_power_factor_over_relaxation_time_1e10_W_per_m_K2_s": {"300 K": 5.9, "600 K": 16, "900 K": 25}, "doping_at_that_power_factor_per_cm3": {"300 K": 1e+21, "600 K": 8e+20, "900 K": 8e+20}, "seebeck_coefficient_at_that_power_factor_microvolt_per_K": {"300 K": 59, "600 K": 114, "900 K": 150}, "with_a_coefficient_of_at_least_100_microvolt_per_K": {"highest_power_factor_over_relaxation_time_1e10_W_per_m_K2_s": {"300 K": 4.1}, "doping_at_that_power_factor_per_cm3": {"300 K": 2e+20}, "seebeck_coefficient_at_that_power_factor_microvolt_per_K": {"300 K": 100}}, "gap_of_these_bands_eV": 1.23}, "ground_state": {"method": "r²SCAN+rVV10", "program": "dft", "energy_above_hull_meV_per_atom": 0, "magnetic_order": "none"}, "notes_on_the_results": {"notes": ["The bands have a gap of 1.23 eV, against a gap of 1.23 eV without spin–orbit coupling.", "Within 0.3 eV of their top, the valence bands have maxima at Γ (one valley), at Γ (one valley, 0.18 eV lower) and at Γ (one valley, 0.26 eV lower).", "The sums count the calculated bands' states within 1.2 eV of the band edges, with BoltzTraP2's limit on the Fermi function's argument (fd._FD_XMAX) set to 60. For the second set, our script finds the mean squared velocity at each energy in bins of 0.005 meV, on up to eight randomly shifted k-meshes.", "BoltzTraP2 interpolated the bands from 384 k-points that symmetry leaves distinct, and misses further points near the edges by about 1 meV. The crystal's lattice planes lie up to 8.4 Å apart, so each k-point near a band edge was put on a line of 16 across the zone, at right angles to those planes. As a check, the sums were repeated with lines of half as many, and with a Fourier series that is smoother from one line to the next, each time with other random shifts. That changes the given tables of Seebeck coefficients and conductivities by 1% or less, with a coefficient's size taken as at least 86 μV/K and at most 500.", "At 900 K and light doping, the undoped crystal's own electrons and holes shrink the second set's values. Those values then hang on the gap.", "The undoped values hang on the gap, and the coefficient above all on the assumption that electrons and holes have the same relaxation time. At 600 and 900 K they hold only for a perfect crystal, since a real one's defects can outnumber so few carriers. At 300 K so few carriers cross the gap that they aren't given.", "The highest power factor is sought among the dopings of 10¹⁷ to 10²¹ per cm³ that give the coefficient the carriers' own sign, and leave the Fermi level within 0.5 eV of the gap. At 300 K it is still rising at one of those limits. At 300 K its coefficient is under 100 μV/K in size, so the carriers' own conduction of heat would leave a poor thermoelectric."]}, "run_times": {"this_property": ["r²SCAN single point, 2 runs (10 atoms): 14 s (45 k-points) and 32 s (160 k-points) on 4 vCPUs (AMD EPYC).", "r²SCAN single point with band energies, 2 runs (10 atoms, 45 k-points): 19 s (bands at 17 k-points) and 26 s (bands at 62 k-points) on 4 vCPUs (AMD EPYC).", "r²SCAN+SOC single point with band energies, 3 runs (10 atoms, 45 k-points): from 18 s (bands at 47 k-points) to 43 s (bands at 112 k-points) on 16 vCPUs (AMD EPYC), summing to 81 s.", "r²SCAN+SOC single point with band energies (10 atoms, 45 k-points, bands at 226 k-points): 2.8 min on 16 vCPUs (Intel Xeon).", "BoltzTraP2, band interpolation and Boltzmann transport, 3 runs (10 atoms, 24 bands): from 20 s to 23 s (both of those: 384 irreducible k-points) on 4 vCPUs (AMD EPYC), summing to 63 s.", "BoltzTraP2, band interpolation and search for valleys (10 atoms, 24 bands, 164 irreducible k-points): 3 s on 4 vCPUs (AMD EPYC).", "Together these used 76 vCPU-minutes."]}}